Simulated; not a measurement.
{"formula": "Cs3NiF7", "space_group": "P4/mbm", "property": "lattice thermal conductivity", "of": {"temperature_K": 300}, "method": {"name": "the phonons' Boltzmann equation with three-phonon, four-phonon and isotope scattering, and wave-like tunnelling between branches, on forces from r²SCAN+U", "program": "The DFT code, phono3py 4.13 and FourPhonon 1.3, with our own scripts for the force constants", "known_error": "In our tests near 300 K, some in PBEsol, crystals that were too anharmonic for this method or had imaginary modes came out at 0.3 to 4 times the measured value."}, "notes": ["An element's sites are numbered in the order in which the structure lists them.", "Wavevectors q are in the reciprocal axes of the conventional cell.", "The remaining notes are on the crystal's structure and ground state.", "In a compound of low-spin Fe, Co or Ni without moments, the gap in r²SCAN+U can be too wide as well as too narrow."], "caution": "Some of these results are doubtful; see the notes after them.", "values": {"conductivity_W_per_m_K": null}, "structure": {"cell": {"a": 8.281, "c": 6.197}, "sites": [["Cs", "2a", 0, 0, 0], ["Cs", "4h", 0.1915, 0.6915, 0.5], ["Ni", "2d", 0, 0.5, 0], ["F", "2b", 0, 0, 0.5], ["F", "4g", 0.1519, 0.6519, 0], ["F", "8k", 0.3927, 0.8927, 0.2039]], "relaxed_in": "r²SCAN+U (U = 2.4 eV on Ni)", "starting_structure": "a measured one from the Crystallography Open Database"}, "ground_state": {"method": "r²SCAN+U", "program": "dft", "energy_above_hull_meV_per_atom": 0, "magnetic_order": "none"}, "notes_on_the_results": {"notes": ["The conductivity isn't settled, since at 300 K the calculated widths of its phonons are on average 12.1% of their frequencies, and we trust this perturbation theory only up to 8%. Without four-phonon scattering, whose calculated rates are unsure once they are so high, the mean width would be 5.3%. The fitted force constants give no imaginary phonon.", "The solution itself came to 0.46 W/(m K), as a mean over directions. That and the figures below may be far off, and count as no values. In our tests, crystals that were too anharmonic mostly came out at 0.4 to 0.9 times their measured conductivities, but CuI at 4 times. The force constants were fitted to the forces in 62 randomly displaced supercells, with Born charges found by perturbation theory with r²SCAN+U.", "By direction, the solution came to 0.43 W/(m K) in the plane of a and b, and 0.53 along c.", "The heat capacity is 1.85 MJ/(m³ K). In displacements as large as classical thermal motion's, the cubic forces are 20% of the harmonic ones. The strongest bonds set that figure, which says little of a loosely held atom. Over all the modes, most of which carry little heat, the phonons' widths are on average 12.1% of their frequencies, and would be 5.3% without four-phonon scattering. Four-phonon collisions make 34% of the scattering of those that carry the heat.", "Half of the heat is carried by phonons below 31 cm⁻¹, and nine tenths below 124, in a spectrum that reaches 663 and whose widest gap runs from 355 to 520. Half is carried by free paths of over 3.4 nm, in modes that hold 1.0% of the heat capacity. Half is carried by phonons that are faster than 1.5 km/s, and half by those that live longer than 2.6 ps. These medians follow whichever modes still carry the heat, so more scattering can raise them.", "By frequency, in steps of 20 cm⁻¹ from zero, the shares of the heat are 25, 39, 12, 9, 2, 2, 3, 3 and 2%, with 3% above 180. By branch, counted from the lowest at each wavevector, the first 6 carry 15, 24, 23, 2, 2 and 2%, and the other 60 together 32%.", "These are the 8 modes with the largest shares of the heat on this mesh of 441 wavevectors, each with its number of equivalent wavevectors, its frequency, speed and lifetime, and their joint share: branch 3 at q = (1/7, 0, 1/9), ×8, 26 cm⁻¹, 3.0 km/s, 5.1 ps, 4.8%; branch 2 at q = (1/7, 0, 0), ×4, 10 cm⁻¹, 1.8 km/s, 20 ps, 3.9%; branch 2 at q = (1/7, 0, 1/9), ×8, 15 cm⁻¹, 1.7 km/s, 13 ps, 3.8%; branch 3 at q = (0, 0, 1/9), ×2, 20 cm⁻¹, 3.2 km/s, 10 ps, 3.3%; branch 3 at q = (1/7, 0, 0), ×4, 15 cm⁻¹, 2.5 km/s, 8.0 ps, 3.0%; branch 1 at q = (1/7, 0, 0), ×4, 10 cm⁻¹, 1.8 km/s, 15 ps, 2.8%; branch 3 at q = (1/7, 1/7, 1/9), ×8, 32 cm⁻¹, 2.9 km/s, 3.4 ps, 2.6%; branch 2 at q = (1/7, 1/7, 0), ×4, 15 cm⁻¹, 1.8 km/s, 13 ps, 2.0%. The modes nearest Γ also stand for the longer waves that the mesh misses, so their shares, and those of the lowest frequencies, depend on the mesh. The four-phonon rates are sampled at random, so the lifetime and share of a mode that is scattered mostly that way can be far off.", "It would be 46% higher without four-phonon scattering, the same with one isotope of each element, and 1% lower by relaxation times, which treat every collision as resisting the flow. Tunnelling between modes gives 41% of it, or 0.19 W/(m K), which is left out of the shares of the heat above. Our own correction for the longest sound waves, which phono3py's mesh samples poorly, gives 8% of the conductivity. In grains of 100 nm, whose walls scatter every phonon, it is 0.44 W/(m K), or 96% as much. That includes 0.19 W/(m K) of tunnelling, which was calculated again with the walls' scattering added to the modes' widths. Of the heat in those grains, tunnelling aside, half is carried below 32 cm⁻¹ and nine tenths below 136, and the lowest three branches carry 59%. With tunnelling, the conductivity within such a grain is 0.40 W/(m K) along a, 0.40 along b and 0.50 along c. Tunnelling isn't calculated again for the mean values without four-phonon scattering and with one isotope of each element, but is held at 0.19 W/(m K).", "By the fitted force constants, the lowest optical mode at Γ is 43 cm⁻¹, moving the atoms mostly perpendicular to c, with 81% of its kinetic energy on Cs (61% on Cs1 and 20% on Cs2) and 13% on F; and the lowest mode of the waves that double the cell, at M, is 15 cm⁻¹, moving the atoms mostly perpendicular to c, with 80% of its kinetic energy on Cs (61% on Cs1 and 19% on Cs2) and 20% on F. Under 40 cm⁻¹ the fit can be off by tens of cm⁻¹, and can hide a weak instability. A mode can be low because its atoms are heavy, so these shares needn't show which atom is held most loosely.", "At 300 K its phonons are strongly damped. Heat then also shifts their frequencies, which is left out, and can change the value by a third or more.", "A separate calculation of its harmonic spectrum, by frozen waves, found no imaginary mode at its own wavevectors."]}, "run_times": {"this_property": ["Drawing of randomly displaced supercells: 2 s on 4 vCPUs (Intel Xeon).", "r²SCAN+U single point, 66 runs: from 8 s (88 atoms, 4 k-points) to 2.2 min (110 atoms, 12 k-points) on 16 vCPUs, summing to 34 min.", "r²SCAN+U DFPT permittivity and Born charges with their ground state (22 atoms, 54 k-points, further k-points of its own for the field's response): 30 s on 16 vCPUs (Intel Xeon).", "phono3py and FourPhonon, phonon Boltzmann transport with three-phonon scattering and randomly sampled four-phonon processes, after a fit of force constants to given forces (22 atoms, 441 three-phonon q-points): 4.6 min on 16 vCPUs (Intel Xeon).", "Together these used 11 vCPU-hours."]}}